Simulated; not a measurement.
{"formula": "Sr2GaN", "space_group": "Pnma", "property": "band gap", "method": {"name": "HSE06, without phonons or spin–orbit coupling", "program": "dft", "known_error": "In our tests HSE06 closed several narrow gaps, of up to 0.3 eV, and an optical one of 0.75 eV. A zero can also be false where the real crystal has a lower symmetry."}, "notes": ["The calculation keeps the crystal's symmetry, so it could miss a gap that needs orbitals or charges to order, or atoms to pair."], "values": {"band_gap_eV": 0.0}, "structure": {"cell": {"a": 7.238, "b": 5.318, "c": 10.036}, "sites": [["Sr", "4c", 0.047, 0.25, 0.2133], ["Sr", "4c", 0.1488, 0.25, 0.5737], ["Ga", "4c", 0.2018, 0.25, 0.914], ["N", "4c", 0.3471, 0.25, 0.0748]], "relaxed_in": "r²SCAN+rVV10", "starting_structure": "a calculated one from the Alexandria database"}, "ground_state": {"method": "r²SCAN+rVV10", "program": "dft", "energy_above_hull_meV_per_atom": 37, "band_gap_eV": 0.0, "magnetic_order": "none"}, "run_times": {"this_property": ["HSE06 single point with band energies (16 atoms, 54 k-points, bands at 10 k-points): 48 s on 16 vCPUs (Intel Xeon)."]}}